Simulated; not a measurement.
{"series": "Ions by the loss of Cl from MCl2(NMe2), in the gas", "what_changes": "the central atom, M", "about": "These values are gathered from the members' own records, and the series may have further members that aren't given here. A pair of members is compared in the methods that have both. The methods disagree on it if two put it in opposite orders, each by more than any stated margin, and it's otherwise too close to tell if one is within that margin. Signs are counted likewise. A percentage is null where the mean size is within the margin. Agreement between methods doesn't show that they're right.", "quantities": [{"quantity": "the threshold at 0 K of dissociative attachment, with the electron on what is lost, in eV", "methods_and_checks": ["A threshold is the least energy that an electron has to bring for the parts at rest, with no barrier or resonance calculated, and a negative one means that the step gives out energy. Single points in PySCF, in a triple-zeta basis with diffuse functions (quadruple zeta for CCSD(T)), on ωB97X-D3(BJ) structures, with a shared spin–orbit shift and, unless the value is vertical, zero-point energy. A member may never have been made. Each ion has the lowest form that any start reached. Other isomers weren't searched for, and may lie lower. Thresholds of attachment aren't checked against measurements."], "members": [{"member": "e⁻ + ScCl2(NMe2) → ScCl(NMe2) + Cl⁻", "ωB97M-V": 1.8, "PBE0-D3(BJ)": 1.8, "r²SCAN-D4": 1.85, "B2GP-PLYP-D3(BJ)": 1.9, "CCSD(T)": 1.91}, {"member": "e⁻ + YCl2(NMe2) → YCl(NMe2) + Cl⁻", "ωB97M-V": 1.89, "PBE0-D3(BJ)": 1.83, "r²SCAN-D4": 1.83, "B2GP-PLYP-D3(BJ)": 1.88, "CCSD(T)": 1.87}, {"member": "e⁻ + LaCl2(NMe2) → LaCl(NMe2) + Cl⁻", "ωB97M-V": 1.87, "PBE0-D3(BJ)": 1.78, "r²SCAN-D4": 1.75, "B2GP-PLYP-D3(BJ)": 1.85, "CCSD(T)": 1.78}, {"member": "e⁻ + TiCl2(NMe2) → TiCl(NMe2) + Cl⁻", "ωB97M-V": 1.28, "PBE0-D3(BJ)": 1.33, "r²SCAN-D4": 1.41, "B2GP-PLYP-D3(BJ)": 1.45, "CCSD(T)": 1.51}, {"member": "e⁻ + ZrCl2(NMe2) → ZrCl(NMe2) + Cl⁻", "note": "The methods disagree on the spin of ZrCl(NMe2): the singlet is lower in ωB97M-V, by up to 0.02 eV. The relaxed ZrCl(NMe2) is taken as the triplet in every method.", "ωB97M-V": 1.9, "PBE0-D3(BJ)": 1.85, "r²SCAN-D4": 1.85, "B2GP-PLYP-D3(BJ)": 1.98, "CCSD(T)": 1.97}, {"member": "e⁻ + HfCl2(NMe2) → HfCl(NMe2) + Cl⁻", "ωB97M-V": 1.58, "PBE0-D3(BJ)": 1.83, "r²SCAN-D4": 1.92, "B2GP-PLYP-D3(BJ)": 1.71, "CCSD(T)": 1.56}, {"member": "e⁻ + TaCl2(NMe2) → TaCl(NMe2) + Cl⁻", "note": "The methods disagree on the spin of TaCl2(NMe2): the triplet is lower in PBE0-D3(BJ), by up to 0.02 eV. The relaxed TaCl2(NMe2) is taken as the singlet in every method. The methods disagree on the spin of TaCl(NMe2): the quartet is lower in PBE0-D3(BJ) and r²SCAN-D4, by up to 0.08 eV. The relaxed TaCl(NMe2) is taken as the doublet in every method. Its own record has more doubts.", "ωB97M-V": 1.25, "PBE0-D3(BJ)": 1.33, "r²SCAN-D4": 1.35, "B2GP-PLYP-D3(BJ)": 1.42, "CCSD(T)": 1.28}, {"member": "e⁻ + MoCl2(NMe2) → MoCl(NMe2) + Cl⁻", "ωB97M-V": 0.75, "PBE0-D3(BJ)": 0.78, "r²SCAN-D4": 0.78, "B2GP-PLYP-D3(BJ)": 0.85, "CCSD(T)": 0.75}, {"member": "e⁻ + BCl2(NMe2) → BCl(NMe2) + Cl⁻", "ωB97M-V": 1.66, "PBE0-D3(BJ)": 1.55, "r²SCAN-D4": 1.42, "B2GP-PLYP-D3(BJ)": 1.57, "CCSD(T)": 1.6}, {"member": "e⁻ + AlCl2(NMe2) → AlCl(NMe2) + Cl⁻", "ωB97M-V": 1.61, "PBE0-D3(BJ)": 1.44, "r²SCAN-D4": 1.43, "B2GP-PLYP-D3(BJ)": 1.54, "CCSD(T)": 1.58}, {"member": "e⁻ + GaCl2(NMe2) → GaCl(NMe2) + Cl⁻", "ωB97M-V": 0.78, "PBE0-D3(BJ)": 0.78, "r²SCAN-D4": 0.73, "B2GP-PLYP-D3(BJ)": 0.83, "CCSD(T)": 0.87}, {"member": "e⁻ + InCl2(NMe2) → InCl(NMe2) + Cl⁻", "ωB97M-V": 0.15, "PBE0-D3(BJ)": 0.08, "r²SCAN-D4": 0.02, "B2GP-PLYP-D3(BJ)": 0.12, "CCSD(T)": 0.23}, {"member": "e⁻ + SiCl2(NMe2) → SiCl(NMe2) + Cl⁻", "ωB97M-V": -1.01, "PBE0-D3(BJ)": -0.69, "r²SCAN-D4": -0.62, "B2GP-PLYP-D3(BJ)": -0.84, "CCSD(T)": -0.92}, {"member": "e⁻ + GeCl2(NMe2) → GeCl(NMe2) + Cl⁻", "ωB97M-V": -1.64, "PBE0-D3(BJ)": -1.42, "r²SCAN-D4": -1.37, "B2GP-PLYP-D3(BJ)": -1.57, "CCSD(T)": -1.63}, {"member": "e⁻ + SnCl2(NMe2) → SnCl(NMe2) + Cl⁻", "ωB97M-V": -1.37, "PBE0-D3(BJ)": -1.22, "r²SCAN-D4": -1.14, "B2GP-PLYP-D3(BJ)": -1.41, "CCSD(T)": -1.46}, {"member": "e⁻ + SbCl2(NMe2) → SbCl(NMe2) + Cl⁻", "ωB97M-V": -0.09, "PBE0-D3(BJ)": -0.02, "r²SCAN-D4": -0.05, "B2GP-PLYP-D3(BJ)": -0.04, "CCSD(T)": -0.02}], "agreement": {"margin": 0.05, "all methods": {"on_each_member's_sign": {"agree": 14, "disagree": 0, "too_close_to_tell": 2}, "on_each_pair's_order": {"agree": 102, "disagree": 6, "too_close_to_tell": 12}}, "PBE0-D3(BJ) against ωB97M-V": {"on_each_member's_sign": {"agree": 15, "disagree": 0, "too_close_to_tell": 1}, "on_each_pair's_order": {"agree": 105, "disagree": 1, "too_close_to_tell": 14}, "mean_difference": 0.0388, "mean_absolute_difference_as_percent_of_the_mean_size": 8.3, "mean_absolute_difference_in_changes_between_members_as_percent_of_their_mean_size": 11.9}, "r²SCAN-D4 against ωB97M-V": {"on_each_member's_sign": {"agree": 14, "disagree": 0, "too_close_to_tell": 2}, "on_each_pair's_order": {"agree": 103, "disagree": 6, "too_close_to_tell": 11}, "mean_difference": 0.0469, "mean_absolute_difference_as_percent_of_the_mean_size": 11.7, "mean_absolute_difference_in_changes_between_members_as_percent_of_their_mean_size": 16.2}, "B2GP-PLYP-D3(BJ) against ωB97M-V": {"on_each_member's_sign": {"agree": 15, "disagree": 0, "too_close_to_tell": 1}, "on_each_pair's_order": {"agree": 110, "disagree": 1, "too_close_to_tell": 9}, "mean_difference": 0.0519, "mean_absolute_difference_as_percent_of_the_mean_size": 6.5, "mean_absolute_difference_in_changes_between_members_as_percent_of_their_mean_size": 7.6}, "CCSD(T) against ωB97M-V": {"on_each_member's_sign": {"agree": 15, "disagree": 0, "too_close_to_tell": 1}, "on_each_pair's_order": {"agree": 109, "disagree": 1, "too_close_to_tell": 10}, "mean_difference": 0.0294, "mean_absolute_difference_as_percent_of_the_mean_size": 5.3, "mean_absolute_difference_in_changes_between_members_as_percent_of_their_mean_size": 7.1}}}, {"quantity": "the threshold at 0 K of dissociative ionisation, in eV", "methods_and_checks": ["A threshold is the least energy that an electron has to bring for the parts at rest, with no barrier or resonance calculated, and a negative one means that the step gives out energy. Single points in PySCF, in a triple-zeta basis with diffuse functions (quadruple zeta for CCSD(T)), on ωB97X-D3(BJ) structures, with a shared spin–orbit shift and, unless the value is vertical, zero-point energy. A member may never have been made. Each ion has the lowest form that any start reached. Other isomers weren't searched for, and may lie lower. The check that follows covers only the members that are marked as within it. On 16 measured thresholds of dissociative ionisation (of halomethanes, three hydrides and three carbonyls), ωB97M-V is off by a mean of 0.25 eV (2.1%), which passes the limit of 3% that was set beforehand, as do its trends."], "members": [{"member": "e⁻ + ScCl2(NMe2) → ScCl(NMe2)⁺ + Cl + 2 e⁻", "ωB97M-V": 11.4, "PBE0-D3(BJ)": 11.32, "r²SCAN-D4": 11.32, "B2GP-PLYP-D3(BJ)": 11.42, "CCSD(T)": 11.48}, {"member": "e⁻ + YCl2(NMe2) → YCl(NMe2)⁺ + Cl + 2 e⁻", "ωB97M-V": 11.16, "PBE0-D3(BJ)": 11.06, "r²SCAN-D4": 11.07, "B2GP-PLYP-D3(BJ)": 11.15, "CCSD(T)": 11.18}, {"member": "e⁻ + LaCl2(NMe2) → LaCl(NMe2)⁺ + Cl + 2 e⁻", "ωB97M-V": 10.52, "PBE0-D3(BJ)": 10.45, "r²SCAN-D4": 10.45, "B2GP-PLYP-D3(BJ)": 10.51, "CCSD(T)": 10.46}, {"member": "e⁻ + TiCl2(NMe2) → TiCl(NMe2)⁺ + Cl + 2 e⁻", "ωB97M-V": 11.56, "PBE0-D3(BJ)": 11.53, "r²SCAN-D4": 11.65, "B2GP-PLYP-D3(BJ)": 11.56, "CCSD(T)": 11.69}, {"member": "e⁻ + ZrCl2(NMe2) → ZrCl(NMe2)⁺ + Cl + 2 e⁻", "ωB97M-V": 11.62, "PBE0-D3(BJ)": 11.56, "r²SCAN-D4": 11.58, "B2GP-PLYP-D3(BJ)": 11.61, "CCSD(T)": 11.64}, {"member": "e⁻ + HfCl2(NMe2) → HfCl(NMe2)⁺ + Cl + 2 e⁻", "ωB97M-V": 11.81, "PBE0-D3(BJ)": 11.7, "r²SCAN-D4": 11.83, "B2GP-PLYP-D3(BJ)": 11.7, "CCSD(T)": 11.79}, {"member": "e⁻ + TaCl2(NMe2) → TaCl(NMe2)⁺ + Cl + 2 e⁻", "note": "The methods disagree on the spin of TaCl2(NMe2): the triplet is lower in PBE0-D3(BJ), by up to 0.02 eV. The relaxed TaCl2(NMe2) is taken as the singlet in every method. In ωB97M-V, TaCl2(NMe2) is a mixture of spins (⟨S²⟩ is 0.37, against 0.00 for a pure singlet), and no energy is corrected for that. Its own record has more doubts.", "ωB97M-V": 11.56, "PBE0-D3(BJ)": 11.35, "r²SCAN-D4": 11.42, "B2GP-PLYP-D3(BJ)": 11.44, "CCSD(T)": 11.49}, {"member": "e⁻ + MoCl2(NMe2) → MoCl(NMe2)⁺ + Cl + 2 e⁻", "ωB97M-V": 11.24, "PBE0-D3(BJ)": 11.16, "r²SCAN-D4": 11.14, "B2GP-PLYP-D3(BJ)": 11.23, "CCSD(T)": 11.17}, {"member": "e⁻ + BCl2(NMe2) → BCl(NMe2)⁺ + Cl + 2 e⁻", "ωB97M-V": 11.52, "PBE0-D3(BJ)": 11.57, "r²SCAN-D4": 11.55, "B2GP-PLYP-D3(BJ)": 11.43, "CCSD(T)": 11.55}, {"member": "e⁻ + AlCl2(NMe2) → AlCl(NMe2)⁺ + Cl + 2 e⁻", "ωB97M-V": 12.18, "PBE0-D3(BJ)": 12.16, "r²SCAN-D4": 12.25, "B2GP-PLYP-D3(BJ)": 12.11, "CCSD(T)": 12.21}, {"member": "e⁻ + GaCl2(NMe2) → GaCl(NMe2)⁺ + Cl + 2 e⁻", "note": "In ωB97M-V the form found of GaCl(NMe2)⁺ lies 0.72 eV above GaCl and NMe2⁺ (rearranged), so it's at best metastable, and a loose complex of those would be lower.", "ωB97M-V": 11.58, "PBE0-D3(BJ)": 11.54, "r²SCAN-D4": 11.63, "B2GP-PLYP-D3(BJ)": 11.51, "CCSD(T)": 11.61}, {"member": "e⁻ + InCl2(NMe2) → InCl(NMe2)⁺ (as loosely held pieces) + Cl + 2 e⁻", "note": "InCl(NMe2)⁺ has 1 stretched or broken In–N bond (5.54 Å), 1 stretched or broken C–H bond (1.95 Å) and 1 new N–H contact at a bonding distance (1.04 Å). Without the long bonds, its pieces are InCl (Hirshfeld charge +0.18) and C2H6N (Hirshfeld charge +0.81). So this value isn't comparable with an intact ion's.", "ωB97M-V": 9.06, "PBE0-D3(BJ)": 9.04, "r²SCAN-D4": 9.18, "B2GP-PLYP-D3(BJ)": 8.91, "CCSD(T)": 9.0}, {"member": "e⁻ + SiCl2(NMe2) → SiCl(NMe2)⁺ + Cl + 2 e⁻", "ωB97M-V": 11.22, "PBE0-D3(BJ)": 11.27, "r²SCAN-D4": 11.27, "B2GP-PLYP-D3(BJ)": 11.14, "CCSD(T)": 11.2}, {"member": "e⁻ + GeCl2(NMe2) → GeCl(NMe2)⁺ + Cl + 2 e⁻", "ωB97M-V": 10.27, "PBE0-D3(BJ)": 10.35, "r²SCAN-D4": 10.42, "B2GP-PLYP-D3(BJ)": 10.35, "CCSD(T)": 10.41}, {"member": "e⁻ + SnCl2(NMe2) → SnCl(NMe2)⁺ + Cl + 2 e⁻", "note": "SnCl(NMe2)⁺ keeps 1 imaginary mode, of up to 70i cm⁻¹, which pushing the atoms that way didn't remove.", "ωB97M-V": 10.07, "PBE0-D3(BJ)": 10.05, "r²SCAN-D4": 10.17, "B2GP-PLYP-D3(BJ)": 10.0, "CCSD(T)": 10.07}, {"member": "e⁻ + SbCl2(NMe2) → SbCl(NMe2)⁺ + Cl + 2 e⁻", "ωB97M-V": 10.36, "PBE0-D3(BJ)": 10.3, "r²SCAN-D4": 10.27, "B2GP-PLYP-D3(BJ)": 10.17, "CCSD(T)": 10.23}], "agreement": {"margin": 0.05, "all methods": {"on_each_member's_sign": {"agree": 16, "disagree": 0}, "on_each_pair's_order": {"agree": 103, "disagree": 3, "too_close_to_tell": 14}}, "PBE0-D3(BJ) against ωB97M-V": {"on_each_member's_sign": {"agree": 16, "disagree": 0}, "on_each_pair's_order": {"agree": 107, "disagree": 0, "too_close_to_tell": 13}, "mean_difference": -0.045, "mean_absolute_difference_as_percent_of_the_mean_size": 0.6, "mean_absolute_difference_in_changes_between_members_as_percent_of_their_mean_size": 8.9}, "r²SCAN-D4 against ωB97M-V": {"on_each_member's_sign": {"agree": 16, "disagree": 0}, "on_each_pair's_order": {"agree": 108, "disagree": 2, "too_close_to_tell": 10}, "mean_difference": 0.00438, "mean_absolute_difference_as_percent_of_the_mean_size": 0.7, "mean_absolute_difference_in_changes_between_members_as_percent_of_their_mean_size": 12.2}, "B2GP-PLYP-D3(BJ) against ωB97M-V": {"on_each_member's_sign": {"agree": 16, "disagree": 0}, "on_each_pair's_order": {"agree": 108, "disagree": 1, "too_close_to_tell": 11}, "mean_difference": -0.0556, "mean_absolute_difference_as_percent_of_the_mean_size": 0.6, "mean_absolute_difference_in_changes_between_members_as_percent_of_their_mean_size": 9.1}, "CCSD(T) against ωB97M-V": {"on_each_member's_sign": {"agree": 16, "disagree": 0}, "on_each_pair's_order": {"agree": 107, "disagree": 1, "too_close_to_tell": 12}, "mean_difference": 0.00313, "mean_absolute_difference_as_percent_of_the_mean_size": 0.5, "mean_absolute_difference_in_changes_between_members_as_percent_of_their_mean_size": 9.6}}}, {"quantity": "the threshold at 0 K of dissociative attachment, with the electron on what remains, in eV", "methods_and_checks": ["A threshold is the least energy that an electron has to bring for the parts at rest, with no barrier or resonance calculated, and a negative one means that the step gives out energy. Single points in PySCF, in a triple-zeta basis with diffuse functions (quadruple zeta for CCSD(T)), on ωB97X-D3(BJ) structures, with a shared spin–orbit shift and, unless the value is vertical, zero-point energy. A member may never have been made. Each ion has the lowest form that any start reached. Other isomers weren't searched for, and may lie lower. Thresholds of attachment aren't checked against measurements."], "members": [{"member": "e⁻ + ScCl2(NMe2) → ScCl(NMe2)⁻ + Cl", "note": "In the reference determinant of CCSD(T), ScCl(NMe2)⁻ is a mixture of spins (⟨S²⟩ is 0.49, against 0.00 for a pure singlet), which makes CCSD(T) less sure.", "ωB97M-V": 4.46, "PBE0-D3(BJ)": 4.53, "r²SCAN-D4": 4.53, "B2GP-PLYP-D3(BJ)": 4.52, "CCSD(T)": 4.39}, {"member": "e⁻ + YCl2(NMe2) → YCl(NMe2)⁻ + Cl", "ωB97M-V": 4.4, "PBE0-D3(BJ)": 4.41, "r²SCAN-D4": 4.56, "B2GP-PLYP-D3(BJ)": 4.35, "CCSD(T)": 4.16}, {"member": "e⁻ + LaCl2(NMe2) → LaCl(NMe2)⁻ + Cl", "ωB97M-V": 4.59, "PBE0-D3(BJ)": 4.56, "r²SCAN-D4": 4.51, "B2GP-PLYP-D3(BJ)": 4.5, "CCSD(T)": 4.26}, {"member": "e⁻ + TiCl2(NMe2) → TiCl(NMe2)⁻ + Cl", "note": "The methods disagree on the spin of TiCl(NMe2)⁻: the quartet is lower in r²SCAN-D4, by up to 0.03 eV. The relaxed TiCl(NMe2)⁻ is taken as the doublet in every method. In the reference determinant of CCSD(T), TiCl(NMe2)⁻ is a mixture of spins (⟨S²⟩ is 1.13, against 0.75 for a pure doublet), which makes CCSD(T) and B2GP-PLYP-D3(BJ) less sure.", "ωB97M-V": 4.08, "PBE0-D3(BJ)": 4.28, "r²SCAN-D4": 4.45, "B2GP-PLYP-D3(BJ)": 4.42, "CCSD(T)": 4.23}, {"member": "e⁻ + ZrCl2(NMe2) → ZrCl(NMe2)⁻ + Cl", "ωB97M-V": 4.57, "PBE0-D3(BJ)": 4.67, "r²SCAN-D4": 4.72, "B2GP-PLYP-D3(BJ)": 4.65, "CCSD(T)": 4.49}, {"member": "e⁻ + HfCl2(NMe2) → HfCl(NMe2)⁻ + Cl", "ωB97M-V": 4.61, "PBE0-D3(BJ)": 4.7, "r²SCAN-D4": 4.89, "B2GP-PLYP-D3(BJ)": 4.65, "CCSD(T)": 4.53}, {"member": "e⁻ + TaCl2(NMe2) → TaCl(NMe2)⁻ + Cl", "note": "The methods disagree on the spin of TaCl2(NMe2): the triplet is lower in PBE0-D3(BJ), by up to 0.02 eV. The relaxed TaCl2(NMe2) is taken as the singlet in every method. The methods disagree on the spin of TaCl(NMe2)⁻: the singlet is lower in r²SCAN-D4, by up to 0.06 eV. The relaxed TaCl(NMe2)⁻ is taken as the triplet in every method. Its own record has more doubts.", "ωB97M-V": 4.13, "PBE0-D3(BJ)": 4.22, "r²SCAN-D4": 4.46, "B2GP-PLYP-D3(BJ)": 4.21, "CCSD(T)": 4.04}, {"member": "e⁻ + MoCl2(NMe2) → MoCl(NMe2)⁻ + Cl", "note": "The quartet of MoCl(NMe2)⁻ lies too close to its sextet to be sure of its spin.", "ωB97M-V": 3.26, "PBE0-D3(BJ)": 3.23, "r²SCAN-D4": 3.33, "B2GP-PLYP-D3(BJ)": 3.37, "CCSD(T)": 3.21}, {"member": "e⁻ + BCl2(NMe2) → BCl(NMe2)⁻ + Cl", "ωB97M-V": 4.6, "PBE0-D3(BJ)": 4.68, "r²SCAN-D4": 4.65, "B2GP-PLYP-D3(BJ)": 4.64, "CCSD(T)": 4.51}, {"member": "e⁻ + AlCl2(NMe2) → AlCl(NMe2)⁻ + Cl", "ωB97M-V": 3.35, "PBE0-D3(BJ)": 3.31, "r²SCAN-D4": 3.45, "B2GP-PLYP-D3(BJ)": 3.4, "CCSD(T)": 3.33}, {"member": "e⁻ + GaCl2(NMe2) → GaCl(NMe2)⁻ + Cl", "ωB97M-V": 1.96, "PBE0-D3(BJ)": 2.02, "r²SCAN-D4": 2.03, "B2GP-PLYP-D3(BJ)": 2.04, "CCSD(T)": 2.02}, {"member": "e⁻ + InCl2(NMe2) → InCl(NMe2)⁻ + Cl", "ωB97M-V": 1.21, "PBE0-D3(BJ)": 1.2, "r²SCAN-D4": 1.18, "B2GP-PLYP-D3(BJ)": 1.12, "CCSD(T)": 1.14}, {"member": "e⁻ + SiCl2(NMe2) → SiCl(NMe2)⁻ + Cl", "ωB97M-V": 2.44, "PBE0-D3(BJ)": 2.51, "r²SCAN-D4": 2.58, "B2GP-PLYP-D3(BJ)": 2.48, "CCSD(T)": 2.41}, {"member": "e⁻ + GeCl2(NMe2) → GeCl(NMe2)⁻ + Cl", "ωB97M-V": 1.4, "PBE0-D3(BJ)": 1.52, "r²SCAN-D4": 1.59, "B2GP-PLYP-D3(BJ)": 1.45, "CCSD(T)": 1.37}, {"member": "e⁻ + SnCl2(NMe2) → SnCl(NMe2)⁻ + Cl", "ωB97M-V": 1.34, "PBE0-D3(BJ)": 1.42, "r²SCAN-D4": 1.54, "B2GP-PLYP-D3(BJ)": 1.31, "CCSD(T)": 1.23}, {"member": "e⁻ + SbCl2(NMe2) → SbCl(NMe2)⁻ + Cl", "ωB97M-V": 1.92, "PBE0-D3(BJ)": 2.02, "r²SCAN-D4": 2.08, "B2GP-PLYP-D3(BJ)": 1.97, "CCSD(T)": 1.91}], "agreement": {"margin": 0.05, "all methods": {"on_each_member's_sign": {"agree": 16, "disagree": 0}, "on_each_pair's_order": {"agree": 104, "disagree": 2, "too_close_to_tell": 14}}, "PBE0-D3(BJ) against ωB97M-V": {"on_each_member's_sign": {"agree": 16, "disagree": 0}, "on_each_pair's_order": {"agree": 111, "disagree": 0, "too_close_to_tell": 9}, "mean_difference": 0.06, "mean_absolute_difference_as_percent_of_the_mean_size": 2.3, "mean_absolute_difference_in_changes_between_members_as_percent_of_their_mean_size": 4.8}, "r²SCAN-D4 against ωB97M-V": {"on_each_member's_sign": {"agree": 16, "disagree": 0}, "on_each_pair's_order": {"agree": 107, "disagree": 0, "too_close_to_tell": 13}, "mean_difference": 0.139, "mean_absolute_difference_as_percent_of_the_mean_size": 4.7, "mean_absolute_difference_in_changes_between_members_as_percent_of_their_mean_size": 9.1}, "B2GP-PLYP-D3(BJ) against ωB97M-V": {"on_each_member's_sign": {"agree": 16, "disagree": 0}, "on_each_pair's_order": {"agree": 109, "disagree": 1, "too_close_to_tell": 10}, "mean_difference": 0.0475, "mean_absolute_difference_as_percent_of_the_mean_size": 2.4, "mean_absolute_difference_in_changes_between_members_as_percent_of_their_mean_size": 6.5}, "CCSD(T) against ωB97M-V": {"on_each_member's_sign": {"agree": 16, "disagree": 0}, "on_each_pair's_order": {"agree": 109, "disagree": 2, "too_close_to_tell": 9}, "mean_difference": -0.0681, "mean_absolute_difference_as_percent_of_the_mean_size": 2.9, "mean_absolute_difference_in_changes_between_members_as_percent_of_their_mean_size": 7.4}}}]}